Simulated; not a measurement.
{"formula": "Sc4HfCo5", "space_group": "P4/mmm", "property": "magnetic moments under pressure", "method": {"name": "r²SCAN, from cells of slightly less and more volume with the shape and atoms relaxed, at 0 K", "program": "dft", "known_error": "In our tests of r²SCAN on three strongly magnetic metals, the net moment's fall with pressure was within 12% of the measured one in two of them, but three times too small in YFe₂, and in 29 crystals whose d ln m/d ln V was 1 or more, another meta-GGA found no magnetic order in half, and typically differed by a factor of two in the rest."}, "notes": ["The values leave out spin–orbit coupling.", "The remaining notes are on the crystal's structure and ground state.", "r²SCAN puts the magnetic metals Cr, Fe and Co too low in energy beside many of their compounds, so one that has been made can seem unstable, most of all where that element is among its competing phases.", "r²SCAN can give a metal moments that are too large, or that the real one lacks, and can choose the wrong order."], "values": {"log_moment_slope_with_log_volume": 1.95, "hydrostatic_bulk_modulus_GPa": 111}, "structure": {"cell": {"a": 3.144, "c": 15.736}, "sites": [["Sc", "2g", 0, 0, 0.2019], ["Sc", "2g", 0, 0, 0.4005], ["Hf", "1a", 0, 0, 0], ["Co", "1d", 0.5, 0.5, 0.5], ["Co", "2h", 0.5, 0.5, 0.096], ["Co", "2h", 0.5, 0.5, 0.2993]], "relaxed_in": "r²SCAN", "starting_structure": "a calculated one from the Open Quantum Materials Database"}, "ground_state": {"method": "r²SCAN", "program": "dft", "energy_above_hull_meV_per_atom": 5, "magnetic_order": "ferromagnetic"}, "notes_on_the_results": {"notes": ["With 2% less and more volume (steps of 0.02 in ln V), and the shape and atoms relaxed, in the same magnetic order, the pressure changes by +2.31 and −2.11 GPa, which is a bulk modulus of 111 GPa. Each 1% of volume changes a by 0.33% and c by 0.35%.", "The integral of the spin density's size, which is 1.01 μB per atom, changes by −3.89% when squeezed and by +3.92% when stretched, so d ln m/d ln V is 1.95. The net moment changes by +0.015 and −0.019 μB per formula unit."]}, "run_times": {"this_property": ["r²SCAN relaxation in a fixed cell, 5 runs (10 atoms, 576 k-points, spin-polarised): from 13 s (2 steps) to 31 s (3 steps) on 16 vCPUs (AMD EPYC), summing to 1.8 min."]}}